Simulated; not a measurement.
{"formula": "Ba5Al5Sn", "space_group": "P-6m2", "property": "phonon-limited electrical resistivity", "method": {"name": "Harmonic phonons and their coupling to the electrons by linear response in r²SCAN, without spin–orbit coupling, and then the Boltzmann equation, whose result our own script scales to the converged plasma energy", "program": "dft", "known_error": "In our tests it gave 0.35 to 1.6 times the measured resistivities of 37 compounds, and typically 0.85 times."}, "notes": ["The mesh of phonons stands for a supercell 11 Å wide. The electrons' smearing of 0.4 eV, with which the phonons were calculated, can hide a weak charge-density wave. For the sums over the Fermi surface, the phonons and their coupling were interpolated onto a much denser mesh.", "The resistivity that is given without an axis is the inverse of the conductivity's mean over directions, the mean free path is a mean too, and the plasma energy a root mean square.", "In our tests on 20 superconductors, λ in r²SCAN was typically 1.5 times the value inferred from experiment."], "caution": "Some of these results are doubtful; see the notes after them.", "values": {"resistivity_300K_microohm_cm": 82, "resistivity_by_axis_300K_microohm_cm": {"a": 72, "c": 110}, "resistivity_rise_300K_percent_per_K": 0.35, "resistivity_77K_microohm_cm": 16, "resistivity_of_8nm_wire_along_best_of_three_axes_300K_microohm_cm": 100, "current_weighted_mean_free_path_300K_nm": 7.3, "drude_lifetime_300K_fs": 12, "electronic_thermal_conductivity_by_wiedemann_franz_300K_W_per_m_K": 8.9, "plasma_energy_eV": 2.3, "plasma_energy_by_axis_eV": {"a": 2.4, "c": 2.0}, "root_mean_square_fermi_speed_1e6_m_per_s": 0.52, "states_of_both_spins_at_fermi_level_per_eV_per_atom": 0.24, "electron_phonon_coupling_lambda": 0.31, "transport_electron_phonon_coupling": 0.32, "phonon_energy_below_which_half_of_the_transport_coupling_lies_meV": 10, "phonon_energy_below_which_half_of_the_resistivity_at_77K_lies_meV": 8.8}, "structure": {"cell": {"a": 6.062, "c": 11.252}, "sites": [["Ba", "1a", 0, 0, 0], ["Ba", "2h", "1/3", "2/3", 0.3277], ["Ba", "2i", "2/3", "1/3", 0.2006], ["Al", "2g", 0, 0, 0.3256], ["Al", "3k", 0.8221, 0.1779, 0.5], ["Sn", "1c", "1/3", "2/3", 0]], "relaxed_in": "r²SCAN", "starting_structure": "a calculated one from the Materials Project"}, "ground_state": {"method": "r²SCAN", "program": "dft", "energy_above_hull_meV_per_atom": 0, "magnetic_order": "none"}, "notes_on_the_results": {"notes": ["The density of states is averaged over much less than 0.1 eV, and a mean over that range differs from it.", "In μΩ cm, the resistivity is 1207 times the transport coupling, λ_tr, over the square of the plasma energy in eV, times 0.97 for how fully 300 K excites the phonons, and times 1.12 for the rest: the current favours the states that scatter least, and the bands change within kT of the Fermi level. The rise with temperature and the value at 77 K are by Ziman's formula, which at 77 K lay 10 to 80% above the full Boltzmann equation in our tests.", "The wire is a square one along a, the best of three directions at right angles, whose walls scatter every electron diffusely. Wires in other directions may differ: in our two tests on cubic metals, they gave up to 7% more in NiAl, and about twice as much in ReO₃.", "The mean free path isn't scaled to the converged plasma energy, and its convergence with the mesh for the Fermi surface wasn't checked. With an eighth of the points on the mesh for the Fermi surface, the resistivity comes out 2% lower, and changes by up to 3% along single directions, and the wire's differs by 2%. The density of states on the mesh for the Fermi surface is 4% below the converged one, so λ is probably about as much too low. The figure that is given for the states at the Fermi level is the converged one, and not the mesh's. The phonons' own mesh wasn't refined. At q = (0, 0, 0.5) and q = (0.5, 0, 0.5) in the reciprocal axes of the cell that is given, where a distortion would double the primitive cell, the phonons are merely interpolated, so an instability there could be missed."]}, "run_times": {"this_property": ["r²SCAN single point, 2 runs (11 atoms): 11 s (32 k-points) and 31 s (320 k-points) on 4 vCPUs (Intel Xeon).", "r²SCAN relaxation (11 atoms, 144 k-points, 2 steps): 10 s on 16 vCPUs (Intel Xeon).", "r²SCAN DFPT electron–phonon coupling with its ground state, Boltzmann resistivity and Eliashberg equations (11 atoms, 108 k-points, 4-point q-mesh, 2,048-point fine k- and q-mesh): 2.6 h on 16 vCPUs (Intel Xeon).", "Together these used 42 vCPU-hours."]}}